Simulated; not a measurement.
{"formula": "Ba2CaTe3", "space_group": "P-3m1", "property": "point defect", "of": {"defect": "I on Te's site", "site": ["Te", "2d", "1/3", "2/3", 0.8551]}, "method": {"name": "r²SCAN+rVV10 supercell at one k-point, searched from several starting structures in PBEsol, corrected for its size, and set against HSE06's band edges", "program": "VASP 6.6.1, with our DFT code for the band edges and the permittivity, and pydefect 0.10.1 for the correction"}, "notes": ["Charges from +1 to −3 were calculated, in a supercell of 48 atoms whose images lie 9.6 Å apart. There, at one mean-value k-point, away from Γ, VASP relaxed 20 defect structures with PBEsol, and then, with r²SCAN+rVV10, the best at each charge that the defect held. A relaxation stops, often at its first step in the second functional, once it is predicted to gain under 4 meV more in the first or 8 meV in the second, and that gain is counted. One that runs out of steps may have up to 50 meV left. The size correction (after Kumagai and Oba) uses a static permittivity of 11.4 to 11.5 by axis. Of two sites it is on the one that is lowest at a charge of +1, by 0.00 eV in PBEsol. Its other charges were started only there, and on another site its levels may differ.", "Only the nearest neighbours are listed, so longer bonds may be left out.", "The remaining notes are on the crystal's structure and ground state.", "The gap in r²SCAN+rVV10 is typically 20 to 30% too narrow, by our tests.", "With spin–orbit coupling a gap in r²SCAN+rVV10 is usually too narrow, so it needn't be nearer the real one than the gap without."], "caution": "Some of these results are doubtful; see the notes after them.", "values": {"host_band_gap_eV": 2.18, "stable_charges": [1, 0], "transition_levels": [{"charges": "+1/0", "above_valence_band_eV": 2.14, "below_conduction_band_eV": 0.04, "kind": "shallow donor"}], "formation_energy_with_fermi_level_at_valence_band_top_eV": {"+1": -1.96, "0": 0.19}, "formation_energy_with_fermi_level_in_mid_gap_eV": -0.86, "growth_for_these_energies": {"favours_the_defect": "most", "chemical_potentials_from_elements_at_0_K_eV": {"I": -2.81, "Te": -3.55}, "in_equilibrium_with": ["the phases into which the crystal would decompose, in its place", "solid BaTe from the Materials Project", "solid Ba₆Te₅I from Alexandria"]}}, "structure": {"cell": {"a": 4.797, "c": 11.804}, "sites": [["Ba", "2d", "1/3", "2/3", 0.3227], ["Ca", "1a", 0, 0, 0], ["Te", "1b", 0, 0, 0.5], ["Te", "2d", "1/3", "2/3", 0.8551]], "relaxed_in": "r²SCAN+rVV10", "starting_structure": "a calculated one from the Open Quantum Materials Database"}, "ground_state": {"method": "r²SCAN+rVV10", "program": "our DFT code", "energy_above_hull_meV_per_atom": 24, "magnetic_order": "none"}, "notes_on_the_results": {"notes": ["Aligned by the mean electrostatic potential, HSE06's valence-band top lies 0.25 eV below r²SCAN+rVV10's, and its conduction-band bottom 0.19 eV above r²SCAN+rVV10's, whose gap is 1.73 eV with the supercell's settings. These values leave out spin–orbit coupling, which narrows the ground state's gap by 0.24 eV. Unless it is said below, a deep level stays put while those edges move, so its depth changes by that edge's shift.", "The level (+1/0) is shallow: no deeper state of its electron was found by a search that began in PBEsol, and a hydrogen-like model with a calculated band mass of 0.36 free-electron masses binds it by roughly 0.038 eV.", "At a charge of +1, it has 3 Ca at 3.39 to 3.43 Å and 3 Ba at 3.57 Å, where Te had 3 Ca at 3.26 Å and 3 Ba at 3.47 Å.", "These energies put the crystal 24 meV per atom above its competing phases of other formulas, which is within the functional's error, so it is taken as level with them, which narrows the chemical potentials' range or fixes them.", "At a charge of −1 the extra electrons spread widely from each of the search's usual starting structures that settled in PBEsol, whose conduction band lies too low. So four distorted starting structures were relaxed again at a k-point where that band lies 0.68 eV higher. None gave a settled structure with those electrons localised in the gap. A DX centre isn't ruled out.", "With the Fermi level at the valence-band top, the formation energy is 2.79 eV at a charge of −1 and 5.20 eV at −2. By these runs those charges are never stable, and in a larger cell the defect may not keep them.", "I₂ is taken as no richer than at 1000 K and 1 bar, and all else is at 0 K. With the Fermi level less than 1.96 eV above the valence-band top its energy is below zero, so it would form until it had pushed the Fermi level back."], "on_the_method": {"known_error": "Twenty donors' levels were 0.15 eV from measured ones on average, but the seven deeper than 0.1 eV were 0.4 off and the worst 1.4; formation energies were 0.5 eV off for Schottky and Frenkel pairs, nearly all in halides, and a like calculation of neutral oxygen vacancies was 0.8 eV off."}}, "run_times": {"this_property": ["Our DFT code, r²SCAN single point, 2 runs (6 atoms): 6 s (50 k-points) and 13 s (243 k-points) on 4 vCPUs (AMD EPYC).", "Our DFT code, r²SCAN single point with band energies, 2 runs (6 atoms, 50 k-points): 10 s (bands at 20 k-points) and 15 s (bands at 52 k-points) on 4 vCPUs (AMD EPYC).", "Our DFT code, HSE06 single point with band energies (6 atoms, 50 k-points, bands at 1 k-point): 29 s on 16 vCPUs (AMD EPYC).", "Our DFT code, r²SCAN single point with band energies (6 atoms, 72 k-points, bands at 4 k-points): 6 s on 4 vCPUs (AMD EPYC).", "Our DFT code, r²SCAN DFPT Γ-point phonons, permittivity and Born charges with their ground state (6 atoms, 72 k-points, further k-points of its own for the field's response): 21 s on 16 vCPUs (AMD EPYC).", "pydefect, finite-size charge corrections, 21 runs: 2 to 4 s each on 4 vCPUs (AMD EPYC), summing to 53 s.", "Its runs, timed or not, include those on the perfect crystal, and any on an element, but not those behind its hull of competing phases."]}}